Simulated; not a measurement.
{"property": "formation energy and charge levels of a defect in a 2D semiconductor or insulator", "host": "monolayer WS₂ (2H)", "formula": "WS2", "defect": "F on a site of S", "symbol": "F_S", "series": ["Atoms on a site of S, in monolayer WS₂, with what is put in changing", "Monolayers with F on the site of an anion, with the host changing", "F_S in monolayer WS₂, with the biaxial strain changing"], "method": "Plane-wave PAW DFT in our DFT code, on a free-standing monolayer that repeats only in its plane, with no symmetry and no vibrations. r²SCAN+rVV10 made 58 rough relaxations in a cell of 48 sites at one k-point, from different sites, remade bonds, random moves and net spins, and from the lowest neutral shapes among 120 relaxations in the learned potential PET-MAD and in another. r²SCAN+rVV10 relaxed the lowest few at each charge in the main cell of 108 sites at Γ, and HSE06, which has no dispersion here, relaxed the lowest few of those, and each charge's shape at the next. r²SCAN+rVV10 also tried HSE06's lowest. rev-vdW-DF2 relaxed only r²SCAN+rVV10's lowest, or failing that HSE06's. Each of these three functionals has its own lattice, which is held. Forces were brought under 0.025 eV/Å. The charges from −2 to +2 were tried. The screened hybrid is a single point on HSE06's structure. It is r²SCAN with a share of exact exchange that follows the sheet's calculated screening, from 7% at short range to 100% at long range. Spin–orbit coupling is only in the values that name it, which are single points with any moment along the normal. Each listed charge's lowest state in the main cell was tested by our DFT code's search for lower electronic states. A charged cell is corrected to a lone defect by our own form of the dielectric-slab correction (after Komsa and others, Phys. Rev. X 4, 031044), with r²SCAN+rVV10's static polarisabilities and the far atoms' potentials.", "lab_check_and_known_error": "This kind missed its lab check for levels, sites and ionisation energies, and passed it for the type of doping. The levels were measured by tunnelling in Mo and W dichalcogenides on substrates, while these sheets are free, and are themselves uncertain by 0.1 to 0.35 eV. With spin–orbit shifts added, HSE06's one-electron levels missed 21 measured depths by 0.30 eV on average (14% of the gap, against a mark of 10%), mostly by being shallower, and ordered 87% of clearly different pairs rightly. Its charge transition levels missed 12 by 0.29 eV (15%), the screened hybrid's by 0.27 (14%), and both ordered only 55% rightly. HSE06 had the measured type of doping in 24 of 26 cases, and the site, shape or spin in 10 of 14, some of them measured on thicker crystals, and two hosts' ionisation energies missed by 3% on average. Before doubtful measurements were set aside those were 25 of 29, 10 of 15 and, for three hosts, 6%. No formation energy was checked against a measurement. In r²SCAN+rVV10, and mostly in Mo and W dichalcogenides, a cell about twice as large moved formation energies and levels by 0.02 eV on average (under 1% of the mean energy or gap), though a shallow carrier's can move by 0.2. In that functional VASP repeated 49 formation energies to 0.02 eV on average (0.7% of their mean size), and 99 levels to under 0.01 eV (0.3% of the gap). In 59 cases from across this kind, a search with three times the starts found an HSE06 state that was over 0.1 eV lower (4% of a typical gap) at 10 of 195 charges, by up to 0.85 eV, though at none in a Mo or W dichalcogenide.", "definitions": "A defect counts as named while its guests stay near their sites and no other atom leaves its own by most of a bond. Other defects of the same atoms, such as swaps, weren't searched in full. Charge transition levels are thermodynamic, between the lowest shapes and spins found at each charge, and include the weakly screened energy of charging a sheet in vacuum. Of the band gaps, only the screened hybrid's and G₀W₀'s have that energy too, so a level just beyond another method's edge (a negative depth) can be inside a free sheet's gap. The screened hybrid's depths can be a few tenths of an eV too large, as its gap is mostly wider than G₀W₀'s and lacks spin–orbit coupling. A substrate or a dielectric would narrow the gap, and make donors and acceptors shallower. A carrier spreads over the cell if its mean weight on the outer half of the atoms is over 60% of that on all. A charge that is only such a carrier isn't counted, and a method that doesn't hold a charge has no value for its levels. A defect that is positive at mid-gap acts as a donor, and one that is negative as an acceptor, while a neutral one may still be a deep trap. There two charges are given where a level lies within 0.1 eV, and a neutral defect's spread carrier counts as given up. The screening length is 2π times the in-plane polarisability. One-electron levels are Kohn–Sham eigenvalues above that method's valence band, aligned by the far atoms with no charge correction. They're among the ten bands on either side of the last filled one, less those that spread over the cell. Without spin or spin–orbit coupling each holds two electrons. HSE06's solid reservoirs have r²SCAN+rVV10's cells, which are scaled to its own minimum unless they hold layers, chains or molecules. In a limit that is rich in one of the host's elements, the monolayer sets the other's, and no further compound is considered. A method in which the monolayer is unstable against its elements has no such limits. Heights count from the bent sheet, and nearest atoms are in Å from the defect's middle, with z along the normal. Moments are Hirshfeld's. A small v is a vacancy.", "notes": ["At the charge +2, r²SCAN+rVV10 didn't hold a further hole at the defect.", "In r²SCAN+rVV10 the level to the charge -2 lies well inside the conduction band, and isn't listed.", "In HSE06 the charge -1 is stable over less than 0.15 eV, which is within the method's error."], "host_values": {"lattice_constants_Å": {"HSE06": [3.159], "r²SCAN+rVV10": [3.17], "rev-vdW-DF2": [3.173]}, "bonds_in_HSE06_Å": {"W–S": [2.4]}, "band_gap_eV": {"HSE06": 2.36, "screened hybrid": 2.93, "r²SCAN+rVV10": 1.97, "rev-vdW-DF2": 1.86, "r²SCAN+rVV10 with spin–orbit coupling": 1.71, "G₀W₀ from r²SCAN, on HSE06's structure": 2.7}, "valence_band_from_the_vacuum_eV": {"HSE06": -6.11, "screened hybrid": -6.43, "r²SCAN+rVV10": -5.95, "rev-vdW-DF2": -5.93, "r²SCAN+rVV10 with spin–orbit coupling": -5.72}, "static_screening_length_in_r²SCAN+rVV10_Å": 37.7, "formation_energy_eV_per_formula_unit": {"HSE06": -2.74, "r²SCAN+rVV10": -2.55, "rev-vdW-DF2": -2.49}}, "formation_energy_when_neutral_eV": {"from F₂ gas and α-S": {"HSE06": 0.09, "r²SCAN+rVV10": -0.24, "rev-vdW-DF2": -0.06}, "on the two limits": "They are lower bounds, since a guest's own compounds with the host's elements may form first, which can raise them by several eV.", "W-rich, with F from F₂ gas": {"HSE06": -1.28, "r²SCAN+rVV10": -1.52, "rev-vdW-DF2": -1.3}, "S-rich, with F from F₂ gas": {"HSE06": 0.09, "r²SCAN+rVV10": -0.24, "rev-vdW-DF2": -0.06}}, "charge_with_the_Fermi_level_at_mid_gap": {"HSE06": "+1 or 0", "screened hybrid": "+1 or 0", "r²SCAN+rVV10": "+1 or 0", "rev-vdW-DF2": "+1 or 0"}, "charges_stable_within_the_gap": {"HSE06": [1, 0, -1], "screened hybrid": [1, 0, -1]}, "charge_transition_levels": [{"transition": "(+1/0)", "from_the_vacuum_eV": {"HSE06": -4.98, "screened hybrid": -4.97, "r²SCAN+rVV10": -4.96, "rev-vdW-DF2": -5.02, "r²SCAN+rVV10 with spin–orbit coupling": -4.97}, "above_the_valence_band_eV": {"HSE06": 1.13, "screened hybrid": 1.46, "r²SCAN+rVV10": 0.99, "rev-vdW-DF2": 0.91, "r²SCAN+rVV10 with spin–orbit coupling": 0.75}, "below_the_conduction_band_eV": {"HSE06": 1.23, "screened hybrid": 1.46, "r²SCAN+rVV10": 0.98, "rev-vdW-DF2": 0.96, "r²SCAN+rVV10 with spin–orbit coupling": 0.96}}, {"transition": "(0/-1)", "from_the_vacuum_eV": {"HSE06": -3.84, "screened hybrid": -3.87, "r²SCAN+rVV10": -3.92, "rev-vdW-DF2": -4.18, "r²SCAN+rVV10 with spin–orbit coupling": -3.93}, "above_the_valence_band_eV": {"HSE06": 2.27, "screened hybrid": 2.56, "r²SCAN+rVV10": 2.03, "rev-vdW-DF2": 1.74, "r²SCAN+rVV10 with spin–orbit coupling": 1.79}, "below_the_conduction_band_eV": {"HSE06": 0.09, "screened hybrid": 0.36, "r²SCAN+rVV10": -0.06, "rev-vdW-DF2": 0.12, "r²SCAN+rVV10 with spin–orbit coupling": -0.08}}], "agreement_of_the_methods": "HSE06, r²SCAN+rVV10 and rev-vdW-DF2 disagree on the sign of the formation energy from the elements, and span 0.33 eV, or 137% of the largest. HSE06, screened hybrid, r²SCAN+rVV10 and rev-vdW-DF2 agree on its charge at mid-gap, though a level lies close to there. From the vacuum, the 4 functionals' (+1/0) levels span 0.06 eV, or 3% of HSE06's gap. From the vacuum, the 4 functionals' (0/-1) levels span 0.34 eV, or 14% of HSE06's gap.", "states": [{"charge": 1, "method": "HSE06", "net_spin_μB": 0, "structure": "One F lies 0.35 Å inwards from a site of S, with 3 W at 2.20 Å.", "Bader_charges_e": ["F -0.73"], "one_electron_levels_in_the_gap_eV": {"HSE06": ["2.15 (×2): empty, 71% on W, 26% on S", "2.20: empty, 58% on W, 29% on S, 12% on F"], "r²SCAN+rVV10 with spin–orbit coupling": ["1.39 (×4): empty"]}, "charge_correction_eV": 0.78, "nearest_atoms": ["F 0.00 0.00 1.17", "W 0.00 -1.82 -0.07", "W 1.58 0.91 -0.07", "W -1.58 0.91 -0.07", "S 0.00 0.00 -1.62", "S 1.56 2.70 1.52", "S -3.12 0.01 1.53", "S -1.55 -2.70 1.53", "S -1.56 2.70 1.53", "S 1.55 -2.70 1.52", "S 3.12 0.01 1.52"]}, {"charge": 0, "method": "HSE06", "net_spin_μB": 1, "structure": "One F lies 0.20 Å inwards and 0.35 Å sideways from a site of S, with 2 W at 2.13 Å. From it, that site's other neighbours are 1 W at 2.72 Å.", "largest_moments_μB": ["W 0.68", "F 0.06"], "Bader_charges_e": ["F -0.74"], "one_electron_levels_in_the_gap_eV": {"HSE06": ["0.73: up, filled, 63% on W, 28% on S, 9% on F", "2.31: down, empty, 65% on W, 29% on S, 6% on F"], "r²SCAN+rVV10 with spin–orbit coupling": ["0.72: filled", "1.57: empty"]}, "nearest_atoms": ["F 0.00 0.00 1.33", "W 0.28 -1.64 -0.01", "W -1.28 1.06 -0.01", "W 1.96 1.13 -0.18", "S -2.85 0.17 1.55", "S -1.28 -2.56 1.55", "S 0.30 0.17 -1.57", "S 1.87 -2.51 1.55", "S -1.24 2.87 1.55", "S 3.41 0.21 1.48", "S 1.88 2.85 1.48", "W -2.85 -1.65 -0.01"]}, {"charge": -1, "method": "HSE06", "net_spin_μB": 0, "structure": "One F lies 0.53 Å sideways from a site of S, with 2 W at 2.17 Å. From it, that site's other neighbours are 1 W at 2.97 Å.", "Bader_charges_e": ["F -0.75"], "one_electron_levels_in_the_gap_eV": {"HSE06": ["1.30: filled, 63% on W, 28% on S, 9% on F"], "r²SCAN+rVV10 with spin–orbit coupling": ["1.05 (×2): filled"]}, "charge_correction_eV": 0.8, "nearest_atoms": ["F 0.00 0.00 1.55", "W -1.05 1.11 0.03", "W 0.44 -1.47 0.03", "W 2.06 1.19 -0.22", "S -2.70 0.26 1.55", "S -1.12 -2.47 1.55", "S 3.54 0.31 1.46", "S 2.03 2.91 1.46", "S -1.05 2.95 1.56", "S 2.04 -2.39 1.56", "S 0.44 0.25 -1.63", "W -2.70 -1.56 0.00"], "next_states_found": [{"higher_by_eV": {"HSE06": 0.12}, "net_spin_μB": 0, "structure": "One F lies 0.20 Å outwards and 0.56 Å sideways from a site of S, with 1 W at 2.05 Å. From it, that site's other neighbours are 2 W at 2.80 Å."}, {"higher_by_eV": {"HSE06": 0.2}, "net_spin_μB": 2, "structure": "One F lies 0.39 Å sideways from a site of S, with 1 W at 2.04 Å. From it, that site's other neighbours are 2 W at 2.67 Å."}]}], "run_times": ["r²SCAN+rVV10 single point in our DFT code (48 atoms): 13 s on 4 vCPUs (AMD EPYC).", "r²SCAN+rVV10 rough relaxations of the search, up to eight in turn, in our DFT code, 15 runs (48 atoms): 36 to 3,478 s each on 4 vCPUs (AMD EPYC, Intel Xeon).", "relaxations with a learned potential, and not DFT (48 atoms): 8 s on one shared H100.", "relaxations with the learned potential PET-MAD, and not DFT (48 atoms): 120 s on 16 vCPUs (AMD EPYC).", "r²SCAN+rVV10 single point in our DFT code, 5 runs (108 atoms): 25 to 50 s each on 16 vCPUs (AMD EPYC).", "r²SCAN+rVV10 relaxation in our DFT code, 8 runs (108 atoms): 32 to 282 s each on 16 vCPUs (AMD EPYC, Intel Xeon).", "HSE06 single point in our DFT code (108 atoms): 15 s on one H200.", "HSE06 relaxation in our DFT code, 9 runs (108 atoms): 97 to 1,262 s each on 16 vCPUs (AMD EPYC).", "HSE06 search for a lower electronic state in our DFT code, 3 runs (108 atoms): 33 to 47 s each on one H200.", "r²SCAN+rVV10 search for a lower electronic state in our DFT code, 3 runs (108 atoms): 168 to 265 s each on 16 vCPUs (AMD EPYC).", "screened hybrid single point in our DFT code (108 atoms): 26 s on one H100.", "screened hybrid single point with a search for a lower electronic state in our DFT code, 3 runs (108 atoms): 35 to 82 s each on one H200.", "rev-vdW-DF2 single point in our DFT code (108 atoms): 22 s on 16 vCPUs (AMD EPYC).", "rev-vdW-DF2 relaxation with a search for a lower electronic state in our DFT code, 3 runs (108 atoms): 64 to 255 s each on 16 vCPUs (AMD EPYC, Intel Xeon).", "r²SCAN+rVV10 spin–orbit single point in our DFT code (108 atoms): 12 s on one H200.", "r²SCAN+rVV10 spin–orbit single point with a search for a lower electronic state in our DFT code, 3 runs (108 atoms): 17 to 39 s each on one H200."]}